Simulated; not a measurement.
{"formula": "BaS2", "space_group": "C2/c", "property": "point defect", "of": {"defect": "F on S's site"}, "method": {"name": "r²SCAN+rVV10 supercell at one k-point, searched from several starting structures in PBEsol, corrected for its size, and set against HSE06's band edges", "program": "VASP 6.6.1, with our DFT code for the band edges and the permittivity, and pydefect 0.10.1 for the correction", "known_error": "Twenty donors' levels were 0.15 eV from measured ones on average, but the seven deeper than 0.1 eV were 0.4 off and the worst 1.4; formation energies were 0.5 eV off for Schottky and Frenkel pairs, nearly all in halides, and a like calculation of neutral oxygen vacancies was 0.8 eV off."}, "notes": ["Charges from +1 to −1 were calculated, in a supercell of 48 atoms whose images lie 9.5 Å apart. There, at one mean-value k-point, away from Γ, VASP relaxed twelve defect structures with PBEsol, and then, with r²SCAN+rVV10, the best at each charge that the defect held. A relaxation stops, often at its first step in the second functional, once it is predicted to gain under 4 meV more in the first or 8 meV in the second, and that gain is counted. One that runs out of steps may have up to 50 meV left. The size correction (after Kumagai and Oba) uses a static permittivity of 8.1 to 10.0 by axis.", "The remaining notes are on the crystal's structure and ground state.", "The gap in r²SCAN+rVV10 is typically 20 to 30% too narrow, by our tests."], "caution": "Some of these results are doubtful; see the notes after them.", "structure": {"cell": {"a": 9.302, "b": 4.739, "c": 9.03, "beta": 118.32}, "sites": [["Ba", "4e", 0, 0.1437, 0.25], ["S", "8f", 0.1612, 0.353, 0.0221]], "relaxed_in": "r²SCAN+rVV10", "starting_structure": "a measured one from the Crystallography Open Database"}, "values": {"host_band_gap_eV": 2.71, "stable_charges": [1, -1], "further_charges_may_be_stable": true, "transition_levels": [{"charges": "+1/-1", "above_valence_band_eV": 0.93, "below_conduction_band_eV": 1.77}], "formation_energy_with_fermi_level_at_valence_band_top_eV": {"+1": 0.79, "-1": 2.65}, "formation_energy_with_fermi_level_in_mid_gap_eV": 1.3, "growth_for_these_energies": {"favours_the_defect": "most", "chemical_potentials_from_elements_at_0_K_eV": {"F": -4.06, "S": -0.19}, "in_equilibrium_with": ["the phases into which the crystal would decompose, in its place", "solid BaS from the Materials Project", "solid BaS₃ from the Materials Project", "solid BaSF"]}}, "ground_state": {"method": "r²SCAN+rVV10", "program": "our DFT code", "energy_above_hull_meV_per_atom": 6, "magnetic_order": "none"}, "notes_on_the_results": {"notes": ["Aligned by the mean electrostatic potential, HSE06's valence-band top lies 0.42 eV below r²SCAN+rVV10's, and its conduction-band bottom 0.36 eV above r²SCAN+rVV10's, whose gap is 1.92 eV with the supercell's settings. Unless it is said below, a deep level stays put while those edges move, so its depth changes by that edge's shift.", "The level (+1/−1) takes more than one electron at once, but there the charge 0 lies 0.01 eV higher with its hole self-trapped (and its self-interaction taken out), so near that a negative U isn't shown.", "At a charge of +1, it has 3 Ba at 2.68 to 2.70 Å, where S had 1 S at 2.11 Å (of which 1 S is now 3.55 Å away), and lies 1.0 Å off the site, and 2 S atoms have moved 1.0 Å off their sites. At a charge of −1, it has 4 Ba at 2.63 to 2.99 Å and 2 S at 2.82 to 3.17 Å, where S had 1 S at 2.11 Å (of which 1 S is now 3.25 Å away), and lies 1.7 Å off the site.", "These energies put the crystal 6 meV per atom above its competing phases of other formulas, which is within the functional's error, so it is taken as level with them, which narrows the chemical potentials' range or fixes them.", "The following capture's numbers are only for information, and aren't settled, since one of its two states is never stable. At a charge of 0 the defect can capture an electron from the conduction-band bottom, which frees 1.79 eV. The atoms then move, by 10.8 amu^½ Å in mass-weighted distance, and give 1.03 eV to phonons, so the emission peaks at 0.75 eV. Of that relaxation, 0.16 eV is the correction for the cell's size, mostly for the ions' polarisation beyond it. The motion and its forces are only those within the cell. By the forces that set off that motion, the phonons' mean energy is 19 meV, and so the Huang–Rhys factor is 54. That makes the band 0.33 eV wide at half its height in the cold, and 0.56 eV at 300 K. The two states' parabolas cross 0.14 eV up, which is the classical barrier to capture without light. Any error in HSE06's gap passes into these energies. This capture is at the level (0/−1), 0.92 eV above the valence-band top and 1.79 eV below the conduction-band bottom. That isn't among the levels above, since the state at a charge of 0 misses being stable by 0.01 eV where it comes nearest. In that state the hole traps itself. It is shared by two S, which close from 3.33 to 2.62 Å and hold 42% and 22% of its orbital.", "With the Fermi level at the valence-band top, the formation energy is 1.73 eV at a charge of 0. By these runs that charge is never stable.", "F₂ is taken as no richer than at 1000 K and 1 bar, and all else is at 0 K. With the Fermi level less than 0.05 eV below the conduction-band bottom its energy is below zero, so it would form until it had pushed the Fermi level back.", "Only the nearest neighbours are listed, so longer bonds may be left out. HSE06 often makes so wide a gap too narrow, by a few tenths of an eV or, in the widest, by over 2 eV, so levels may lie further from one edge or both than is given, and one just inside the true gap may be missed. The edges' error also passes into the formation energies of charged states, and of those with a shallow or localised carrier.", "The remaining notes are on the crystal's structure and ground state.", "Learned potentials relaxed some other structures of this formula and put them higher, and DFT didn't calculate them, so one may still be lower."]}, "run_times": {"this_property": ["Our DFT code, r²SCAN single point, 2 runs (6 atoms): 5 s (64 k-points) and 9 s (240 k-points) on 4 vCPUs (AMD EPYC).", "Our DFT code, r²SCAN single point with band energies, 3 runs (6 atoms): from 6 s (64 k-points, bands at 20 k-points) to 10 s (64 k-points, bands at 103 k-points) on 4 vCPUs (AMD EPYC), summing to 23 s.", "Our DFT code, HSE06 single point with band energies (6 atoms, 64 k-points, bands at 2 k-points): 34 s on 16 vCPUs (AMD EPYC).", "Our DFT code, r²SCAN DFPT Γ-point phonons, permittivity and Born charges with their ground state (6 atoms, 98 k-points, further k-points of its own for the field's response): 12 s on 16 vCPUs (AMD EPYC).", "pydefect, finite-size charge corrections, 20 runs: 2 to 3 s each on 4 vCPUs (AMD EPYC), summing to 44 s.", "Its runs, timed or not, include those on the perfect crystal, and any on an element, but not those behind its hull of competing phases."]}}